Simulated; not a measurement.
{"formula": "BaDy2S4", "space_group": "Pnma", "property": "lattice thermal conductivity", "of": {"temperature_K": 300}, "method": {"name": "the phonons' Boltzmann equation with three-phonon, four-phonon and isotope scattering, and wave-like tunnelling between branches, on forces from r²SCAN+rVV10", "program": "Our DFT code, phono3py 4.13 and FourPhonon 1.3, with our own scripts for the force constants", "known_error": "In our test of r²SCAN near 300 K on 44 crystals that are bonded in three dimensions, it lay typically 13% above single crystals' measured values and 50% above polycrystals', and one in ten was off by a factor of 2."}, "notes": ["The crystal is taken as perfectly ordered, and any mixing of its elements on one kind of site, as in a solid solution, would usually lower the conductivity, and greatly if their masses differ widely.", "The conductivity is a mean over directions, for the perfect lattice as it is at 0 K, whether or not that survives to this temperature.", "The force constants were fitted to the forces in 50 randomly displaced supercells, with Born charges found by perturbation theory in our DFT code with r²SCAN.", "The strongest bonds set the cubic forces' share, which says little of a loosely held atom.", "The carriers' medians are weighted by the heat that each mode carries, and that of the free path needn't be the product of the other two. These medians follow whichever modes still carry the heat, so more scattering can raise them.", "The carriers' speed along a direction is only its part that way, and the figures that name no direction are of the mean.", "Branches are counted from the lowest at each wavevector.", "The phonons' mesh has 195 wavevectors, and a listed mode's share of the heat is that of all its equivalent wavevectors together. The modes nearest Γ also stand for the longer waves that the mesh misses, so their shares, and those of the lowest frequencies, depend on the mesh.", "Tunnelling between branches is in the conductivity, and is left out of the shares of the heat and of the medians.", "The 4f levels of Dy, which scatter phonons and hold heat in a real crystal, are left out.", "An element's sites are numbered in the order in which the structure lists them.", "Wavevectors q are in the reciprocal axes of the conventional cell.", "Our tests of these vibrations against measurement had no crystal with a partly filled 4f shell in the core.", "The remaining notes are on the crystal's structure and ground state.", "Dy is calculated as trivalent, with its 4f electrons held in the core, so their moment and levels are left out. Its PAW file is pslibrary's, regenerated with an added f projector that was set by agreement with VASP.", "The gap in r²SCAN+rVV10 is usually too narrow, but the 4f levels that are left out, above all Pr's and Tb's, can really lie inside a wide gap, and make the real one narrower still."], "structure": {"cell": {"a": 12.199, "b": 4.023, "c": 14.468}, "sites": [["Ba", "4c", 0.2427, 0.25, 0.1618], ["Dy", "4c", 0.0683, 0.25, 0.3919], ["Dy", "4c", 0.0784, 0.25, 0.8983], ["S", "4c", 0.0813, 0.25, 0.5776], ["S", "4c", 0.2922, 0.25, 0.8362], ["S", "4c", 0.3748, 0.25, 0.5231], ["S", "4c", 0.4783, 0.25, 0.2828]], "relaxed_in": "r²SCAN+rVV10", "starting_structure": "a calculated one from the Materials Project"}, "values": {"conductivity_W_per_m_K": 3.6, "conductivity_by_axis_W_per_m_K": {"a": 2.6, "b": 5.5, "c": 2.8}, "isotopically_pure_conductivity_W_per_m_K": 3.7, "conductivity_in_100_nm_grains_W_per_m_K": 2.3, "conductivity_by_axis_within_one_100_nm_grain_W_per_m_K": {"a": 1.6, "b": 3.6, "c": 1.7}, "frequency_below_which_heat_is_carried_in_100_nm_grains_cm-1": {"50%": 58, "90%": 112}, "percent_of_heat_by_the_lowest_three_branches_in_100_nm_grains": 36, "lattice_thermal_diffusivity_mm2_per_s": 2.4, "isochoric_heat_capacity_MJ_per_m3_K": 1.53, "heat_carriers": {"median_free_path_nm": 45, "median_speed_km_per_s": 2.3, "median_lifetime_ps": 18, "percent_of_heat_capacity_that_carries_half_the_heat": 0.86}, "heat_carriers_along_the_best_direction": {"median_speed_km_per_s": 1.8, "median_lifetime_ps": 12, "percent_of_heat_capacity_that_carries_half_the_heat": 0.95}, "heat_carriers_along_the_worst_direction": {"median_speed_km_per_s": 1.6, "median_lifetime_ps": 27, "percent_of_heat_capacity_that_carries_half_the_heat": 0.38}, "frequency_below_which_heat_is_carried_cm-1": {"50%": 43, "90%": 104}, "percent_of_heat_by_frequency_cm-1": {"0 to 40": 46, "40 to 60": 22, "60 to 80": 12, "80 to 100": 9, "100 to 120": 7, "over 120": 5}, "percent_of_heat_by_branch": {"1": 18, "2": 18, "3": 15, "4": 5, "5": 8, "6": 3, "7 to 84": 34}, "modes_that_carry_the_most_heat": [{"branch": 3, "at": "q = (0, 1/13, 0)", "equivalent_wavevectors": 2, "frequency_cm-1": 30, "speed_km_per_s": 4.7, "lifetime_ps": 88, "percent_of_heat": 5.9}, {"branch": 3, "at": "q = (1/5, 1/13, 0)", "equivalent_wavevectors": 4, "frequency_cm-1": 38, "speed_km_per_s": 4.4, "lifetime_ps": 31, "percent_of_heat": 3.0}, {"branch": 2, "at": "q = (0, 1/13, 1/3)", "equivalent_wavevectors": 4, "frequency_cm-1": 25, "speed_km_per_s": 2.3, "lifetime_ps": 83, "percent_of_heat": 2.7}, {"branch": 5, "at": "q = (0, 1/13, 1/3)", "equivalent_wavevectors": 4, "frequency_cm-1": 47, "speed_km_per_s": 4.4, "lifetime_ps": 23, "percent_of_heat": 2.6}, {"branch": 2, "at": "q = (1/5, 1/13, 1/3)", "equivalent_wavevectors": 8, "frequency_cm-1": 28, "speed_km_per_s": 2.4, "lifetime_ps": 46, "percent_of_heat": 2.6}, {"branch": 5, "at": "q = (1/5, 0, 1/3)", "equivalent_wavevectors": 4, "frequency_cm-1": 42, "speed_km_per_s": 3.6, "lifetime_ps": 30, "percent_of_heat": 2.4}, {"branch": 3, "at": "q = (1/5, 0, 0)", "equivalent_wavevectors": 2, "frequency_cm-1": 23, "speed_km_per_s": 4.1, "lifetime_ps": 51, "percent_of_heat": 2.1}, {"branch": 1, "at": "q = (1/5, 1/13, 0)", "equivalent_wavevectors": 4, "frequency_cm-1": 21, "speed_km_per_s": 2.4, "lifetime_ps": 63, "percent_of_heat": 1.9}], "heat_capacity_weighted_anharmonic_linewidth_percent_of_frequency": 1.7, "cubic_forces_at_classical_thermal_displacements_percent_of_harmonic": 18, "four_phonon_percent_of_heat_carrying_phonons_scattering": 4, "tunnelling_percent_of_conductivity": 5}, "ground_state": {"method": "r²SCAN+rVV10", "program": "our DFT code", "energy_above_hull_meV_per_atom": 0, "magnetic_order_without_4f_moments": "none"}, "notes_on_the_results": {"notes": ["The conductivity would be 4% higher without four-phonon scattering, and 1% lower in the relaxation-time approximation.", "Our own correction for the longest sound waves, which phono3py's mesh samples poorly, gives 15% of the conductivity.", "The grains' walls are taken to scatter every phonon. The conductivity in grains includes 0.18 W/(m K) of tunnelling, which was calculated again with the walls' scattering added to the modes' widths. The values by axis within one grain include tunnelling.", "Tunnelling isn't calculated again for the mean values without four-phonon scattering and with one isotope of each element, but is held at 0.18 W/(m K).", "By the fitted force constants, the lowest optical mode at Γ is 43 cm⁻¹, moving the atoms mostly along a, with 63% of its kinetic energy on Dy (40% on Dy1 and 22% on Dy2), 20% on Ba and 17% on S; and the lowest mode of the waves that double the cell, at q = (0, 0, 1/2), is 25 cm⁻¹, moving the atoms mostly along a, with 56% of its kinetic energy on Dy (31% on Dy1 and 25% on Dy2), 23% on Ba and 20% on S. Under 40 cm⁻¹ the fit can be off by tens of cm⁻¹, and can hide a weak instability. A mode can be low because its atoms are heavy, so these shares needn't show which atom is held most loosely.", "A separate calculation of its harmonic spectrum, by frozen waves, found no imaginary mode at its own wavevectors."]}, "run_times": {"this_property": ["Drawing of randomly displaced supercells: 2 s on 4 vCPUs (AMD EPYC).", "Our DFT code, r²SCAN+rVV10 single point, 54 runs: from 17 s (84 atoms, 4 k-points) to 1.8 min (140 atoms, 2×2×2 k-mesh) on 16 vCPUs (AMD EPYC), summing to 33 min.", "Our DFT code, r²SCAN DFPT permittivity and Born charges with their ground state (28 atoms, 24 k-points, 160-point k-mesh for the field's response in a reduced basis): 12 min on 16 vCPUs (AMD EPYC).", "phono3py and FourPhonon, phonon Boltzmann transport with three-phonon scattering and randomly sampled four-phonon processes, after a fit of force constants to given forces (28 atoms, 195 three-phonon q-points): 8.5 min on 16 vCPUs (AMD EPYC).", "Together these used 14 vCPU-hours."]}}